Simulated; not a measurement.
{"formula": "La2Co4GaAl", "space_group": "P-3m1", "property": "orbital make-up of the electronic states", "method": {"name": "r²SCAN, with Löwdin's projections of the states", "program": "our DFT code", "known_error": "In our tests on 61 crystals, our DFT code and VASP agreed within 0.05 eV on a centre and 1 point on a share nine times in ten, but another choice of orbitals often changes a share by 10 to 60% of itself, and typically moves a centre by 0.1 eV, or by 0.3 for an early metal's d and 0.7 for a metal's p."}, "notes": ["Our DFT code projects the states on free atoms' orbitals, made orthogonal by Löwdin's method, and our own script averages over energy, so counts and shares are approximate.", "A shell's centre is the mean energy of the middle 80% of its filled states, over all its element's atoms, and its marks are the means around their 10% and 90% points. Its count includes its share of the bonds, so a formally empty shell has one too.", "Energies are from the Fermi level, and states are counted down to −12 eV, or −17 for La 5d, Ga 4s, Ga 4p and Al 3p. A shell may have gaps between its marks, so its centre is a mean and needn't be a level. Weight in a distant band can pull a mark far out, and the centre too.", "Densities of states are of both spins, and are converged to about 5%, except beside narrow peaks and in dips. Those at the Fermi level are averaged over about 0.1 eV, so beside a steep edge they take in its tail.", "The rest of the states lies in shells that aren't named, such as most elements' outer s, or in no orbital, as between the atoms. Most metals' empty p shells aren't projected on, so their neighbours' counts and shares take in part of that weight.", "The d shell of La is wide enough to take in part of the neighbours' states, so its weight in the filled states and at the Fermi level can be too high.", "The f shell of La is empty in the free atom, so its count is mixed in from other states, and its weight in the filled states and at the Fermi level depends much on the projection.", "The remaining notes are on the crystal's structure and ground state.", "r²SCAN puts the magnetic metals Cr, Fe and Co too low in energy beside many of their compounds, so one that has been made can seem unstable, most of all where that element is among its competing phases.", "r²SCAN can give a metal moments that are too large, or that the real one lacks, and can choose the wrong order."], "values": {"filled_shells": {"La 5d": {"electrons_per_atom": 2.1, "centre_eV": -2.17, "lower_mark_eV": -5.4, "upper_mark_eV": -0.3}, "La 4f": {"electrons_per_atom": 0.2, "centre_eV": -1.73, "lower_mark_eV": -3.8, "upper_mark_eV": -0.4}, "Co 3d": {"electrons_per_atom": 7.8, "centre_eV": -2.54, "lower_mark_eV": -4.1, "upper_mark_eV": -1.1}, "Ga 4s": {"electrons_per_atom": 1.2, "centre_eV": -7.24, "lower_mark_eV": -8.5, "upper_mark_eV": -3.5}, "Ga 4p": {"electrons_per_atom": 2.6, "centre_eV": -2.82, "lower_mark_eV": -5.0, "upper_mark_eV": -0.7}, "Al 3p": {"electrons_per_atom": 2.5, "centre_eV": -2.66, "lower_mark_eV": -5.0, "upper_mark_eV": -0.6}}, "states_at_the_fermi_level_per_eV_per_atom": 0.57, "mean_states_per_eV_per_atom_in_ranges_from_the_fermi_level": {"−1.5 to 0 eV": 0.84, "−0.3 to 0 eV": 0.5, "0 to 0.3 eV": 0.83, "0 to 1.5 eV": 1.04}, "shares_at_the_fermi_level_percent": {"Co 3d": 47, "La 5d": 31, "Al 3p": 6, "Ga 4p": 5, "La 4f": 3, "the rest": 8}, "states_at_the_fermi_level_per_eV_per_atom_of_its_element": {"La 5d": 0.71, "La 4f": 0.059, "Co 3d": 0.54, "Ga 4s": 0.019, "Ga 4p": 0.23, "Al 3p": 0.27}}, "structure": {"cell": {"a": 4.202, "c": 10.277}, "sites": [["La", "2d", "1/3", "2/3", 0.2504], ["Co", "2d", "1/3", "2/3", 0.5176], ["Co", "2d", "1/3", "2/3", 0.9837], ["Ga", "1a", 0, 0, 0], ["Al", "1b", 0, 0, 0.5]], "relaxed_in": "r²SCAN", "starting_structure": "a calculated one from the Open Quantum Materials Database"}, "ground_state": {"method": "r²SCAN", "program": "our DFT code", "energy_above_hull_meV_per_atom": 98, "magnetic_order": "ferromagnetic"}, "notes_on_the_results": {"notes": ["Within 1.5 eV of the Fermi level the density of states, per eV and atom and averaged over about 0.1 eV, is highest (1.57) at −1.35 eV. Within 1.5 eV of the Fermi level it is lowest (0.44) at −0.30 eV."]}, "run_times": {"this_property": ["Our DFT code, r²SCAN single point with density of states (8 atoms, 400 k-points, 2,268-point k-mesh for the density of states, spin-polarised): 32 s on 16 vCPUs (AMD EPYC)."]}}